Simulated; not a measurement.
{"formula": "Ba20PtRu11O48", "space_group": "Pm", "property": "magnetic ground state among collinear orders", "method": {"name": "r²SCAN", "program": "dft", "known_error": "On insulators without a U in our tests, it told rightly whether a magnet has a net moment or is an antiferromagnet in 124 of 135, missed measured ordered moments by 0.4 μB on average, and gave an order to 9 of 22 that really have none. Its competing phases and elements may have used any of our builds. Put on one zero, their energies agreed within 0.13 meV per atom in nine of ten, but about one magnetic run in fifty ended in another state."}, "notes": ["The moments are spins alone, and a site's is that within a sphere whose radius is about 0.4 of its atom's shortest bond. That holds only a third to three quarters of a 4d or 5d ion's spin.", "A label such as Ru1 counts that element's sites, in the structure's order.", "The values with spin–orbit coupling rest on a further run, with no atom moved and the spins started along c. All the others leave it out.", "The magnetic orders were compared without spin–orbit coupling, which is strong on Ru, and can change which is lowest."], "caution": "Some of these results are doubtful; see the notes after them.", "structure": {"cell": {"a": 10.907, "b": 5.917, "c": 19.783, "beta": 90.2}, "sites": [["Ba", "1a", 0, 0, 0], ["Ba", "1a", 0.016, 0, 0.3739], ["Ba", "1a", 0.153, 0, 0.5704], ["Ba", "1a", 0.1772, 0, 0.1674], ["Ba", "1a", 0.3127, 0, 0.7742], ["Ba", "1a", 0.5036, 0, 0.9857], ["Ba", "1a", 0.5175, 0, 0.6144], ["Ba", "1a", 0.6533, 0, 0.4185], ["Ba", "1a", 0.6741, 0, 0.8172], ["Ba", "1a", 0.8142, 0, 0.2115], ["Ba", "1b", 0.0876, 0.5, 0.7137], ["Ba", "1b", 0.2297, 0.5, 0.3167], ["Ba", "1b", 0.2448, 0.5, 0.9195], ["Ba", "1b", 0.3832, 0.5, 0.1109], ["Ba", "1b", 0.4006, 0.5, 0.4885], ["Ba", "1b", 0.5877, 0.5, 0.2708], ["Ba", "1b", 0.7275, 0.5, 0.6689], ["Ba", "1b", 0.7465, 0.5, 0.0656], ["Ba", "1b", 0.8832, 0.5, 0.8738], ["Ba", "1b", 0.8997, 0.5, 0.499], ["Pt", "1a", 0.4173, 0, 0.2979], ["Ru", "1a", 0.0058, 0, 0.8125], ["Ru", "1a", 0.3171, 0, 0.423], ["Ru", "1a", 0.5083, 0, 0.1694], ["Ru", "1a", 0.8208, 0, 0.5688], ["Ru", "1a", 0.915, 0, 0.6872], ["Ru", "1b", 0.0782, 0.5, 0.0693], ["Ru", "1b", 0.3947, 0.5, 0.6747], ["Ru", "1b", 0.4847, 0.5, 0.7993], ["Ru", "1b", 0.5794, 0.5, 0.9167], ["Ru", "1b", 0.8956, 0.5, 0.3128], ["Ru", "1b", 0.9851, 0.5, 0.1874], ["O", "1a", 0.089, 0, 0.7173], ["O", "1a", 0.2411, 0, 0.3271], ["O", "1a", 0.3933, 0, 0.0995], ["O", "1a", 0.42, 0, 0.4992], ["O", "1a", 0.5921, 0, 0.2645], ["O", "1a", 0.7387, 0, 0.6647], ["O", "1a", 0.894, 0, 0.8833], ["O", "1a", 0.9199, 0, 0.4906], ["O", "1b", 0.0098, 0.5, 0.3832], ["O", "1b", 0.1615, 0.5, 0.165], ["O", "1b", 0.3109, 0.5, 0.7695], ["O", "1b", 0.4807, 0.5, 0.9949], ["O", "1b", 0.5073, 0.5, 0.604], ["O", "1b", 0.6615, 0.5, 0.8212], ["O", "1b", 0.8114, 0.5, 0.2178], ["O", "1b", 0.9796, 0.5, 0.9905], ["O", "2c", 0.0085, 0.2721, 0.2594], ["O", "2c", 0.1053, 0.2327, 0.8451], ["O", "2c", 0.1829, 0.2686, 0.0388], ["O", "2c", 0.2142, 0.2311, 0.4531], ["O", "2c", 0.2954, 0.2676, 0.642], ["O", "2c", 0.395, 0.227, 0.2231], ["O", "2c", 0.4363, 0.2309, 0.3739], ["O", "2c", 0.4579, 0.2632, 0.8704], ["O", "2c", 0.5081, 0.2713, 0.7276], ["O", "2c", 0.6066, 0.2333, 0.137], ["O", "2c", 0.6852, 0.2688, 0.9467], ["O", "2c", 0.7162, 0.2315, 0.538], ["O", "2c", 0.7968, 0.2677, 0.3461], ["O", "2c", 0.8922, 0.2279, 0.7594], ["O", "2c", 0.9414, 0.237, 0.616], ["O", "2c", 0.9578, 0.2634, 0.1158]], "relaxed_in": "r²SCAN", "starting_structure": "a calculated one from the Materials Project"}, "values": {"magnetic_order": "antiferromagnetic", "kind_of_order_is_decided_in_this_method": false, "net_moment_μB_per_formula_unit": 0.0, "site_moments_μB": {"Ru1": [1.36, -1.36], "Ru2": [1.41, -1.41], "Ru3": [1.41, -1.41], "Ru4": [1.33, -1.33], "Ru5": [1.22, -1.22], "Ru6": [1.33, -1.33], "Ru7": [1.36, -1.36], "Ru8": [1.22, -1.22], "Ru9": [1.33, -1.33], "Ru10": [1.36, -1.36], "Ru11": [1.24, -1.24], "O1": [0.04, -0.04], "O2": [0.05, -0.05], "O3": [0.21, -0.21], "O4": [0.18, -0.18], "O5": [0.04, -0.04], "O6": [0.11, -0.11], "O7": [0.21, -0.21], "O8": [0.16, -0.16], "O9": [0.2, -0.2], "O10": [0.11, -0.11], "O11": [0.04, -0.04], "O12": [0.16, -0.16], "O13": [0.2, -0.2], "O14": [0.11, -0.11], "O15": [0.04, -0.04], "O16": [0.15, -0.15], "O17": [0.06, -0.06], "O18": [0.21, -0.21], "O19": [0.19, -0.19], "O20": [0.23, -0.23], "O21": [0.21, -0.21], "O23": [0.03, -0.03], "O24": [0.11, -0.11], "O25": [0.05, -0.05], "O26": [0.22, -0.22], "O27": [0.19, -0.19], "O28": [0.2, -0.2], "O29": [0.21, -0.21], "O30": [0.05, -0.05], "O31": [0.11, -0.11], "O32": [0.11, -0.11]}, "with_spin_orbit": {"sizes_of_spin_moments_μB": {"Ru": {"from": 1.21, "to": 1.41}, "O": {"from": 0.03, "to": 0.23}}}, "without_it_on_the_same_k_points": {"sizes_of_spin_moments_μB": {"Ru": {"from": 1.22, "to": 1.41}, "O": {"from": 0.03, "to": 0.23}}}, "list_of_orders": [{"order": "the ground state's order (spins opposed in none of the Ru8–Ru9 pairs at 2.58 Å, all of the Ru7–Ru8 pairs at 2.66 Å, all of the Ru2–Ru3 pairs at 5.45 Å, none of the Ru1–Ru7 pairs at 5.87 Å and all of the Ru10–Ru3 pairs at 5.89 Å)", "energy_meV_per_magnetic_atom": -27}, {"order": "spins opposed in none of the Ru8–Ru9 pairs at 2.58 Å, all of the Ru7–Ru8 pairs at 2.66 Å, all of the Ru2–Ru3 pairs at 5.45 Å, none of the Ru1–Ru7 pairs at 5.87 Å and none of the Ru10–Ru3 pairs at 5.89 Å", "energy_meV_per_magnetic_atom": -27}, {"order": "spins opposed in none of the Ru8–Ru9 pairs at 2.58 Å, all of the Ru7–Ru8 pairs at 2.66 Å, none of the Ru2–Ru3 pairs at 5.45 Å, half of the Ru1–Ru7 pairs at 5.87 Å and half of the Ru10–Ru3 pairs at 5.89 Å", "energy_meV_per_magnetic_atom": -27}, {"order": "spins opposed in all of the Ru8–Ru9 pairs at 2.58 Å, all of the Ru7–Ru8 pairs at 2.66 Å, all of the Ru2–Ru3 pairs at 5.45 Å, none of the Ru1–Ru7 pairs at 5.87 Å and none of the Ru10–Ru3 pairs at 5.89 Å", "energy_meV_per_magnetic_atom": -3.3}, {"order": "parallel spins", "energy_meV_per_magnetic_atom": 0}]}, "ground_state": {"method": "r²SCAN", "program": "dft", "energy_above_hull_meV_per_atom": 0}, "notes_on_the_results": {"notes": ["By their coarse meshes of k-points, the list's energies can be several meV off.", "The magnetic order is undecided, since the lowest states are too close to rank with confidence. One of them has a net moment of 6.0 μB per formula unit, and the values are for another. Spins are parallel out to 2.56 Å, and opposed in all of the Ru7–Ru8 pairs at 2.65 Å and in all of the Ru1–Ru5 pairs at 2.66 Å.", "This is the lowest state found from 57 collinear starts. The list's distances and energies, per Ru, are from rougher runs with fewer k-points, on the structure relaxed from parallel spins. With the two compared states relaxed and with the full k-points, this state lies 33 meV per Ru below parallel spins. The list leaves out further states, from −27 up.", "Without a U, the gap in r²SCAN of a compound with moments on an open d shell can be several times too narrow."]}}